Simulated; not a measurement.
{"formula": "GdTmAg2O4", "space_group": "P-3m1", "property": "band gap", "method": {"name": "HSE06, without phonons or spin–orbit coupling", "program": "our DFT code", "known_error": "In our tests on 80 compounds of Cu or Ag, HSE06 missed the measured gap by 0.35 eV on average, and was usually too narrow."}, "notes": ["Whether the gap is direct is judged in the zone of the magnetic cell, which is twice as large as the crystal's primitive cell and folds its bands.", "Real 4f levels can lie within the gap, and absorb light below it.", "HSE06 with spin–orbit coupling isn't set up here for magnets.", "The remaining notes are on the crystal's structure and ground state.", "Tm is calculated as trivalent, with its 4f electrons held in the core, so their moment and levels are left out. Its PAW file is pslibrary's, regenerated with an added f projector that was set by agreement with VASP.", "Tm's empty 4f level may really lie below the conduction band, and narrow the gap.", "r²SCAN can choose the wrong magnetic order, or give one to a crystal that really has none."], "values": {"band_gap_eV": 3.74, "gap_type": "indirect", "least_direct_gap_eV": 3.82, "band_gap_with_spin_orbit_eV": null}, "structure": {"cell": {"a": 3.497, "c": 12.419}, "sites": [["Ag", "2d", "1/3", "2/3", 0.2536], ["Gd", "1a", 0, 0, 0], ["Tm", "1b", 0, 0, 0.5], ["O", "2d", "1/3", "2/3", 0.0879], ["O", "2d", "1/3", "2/3", 0.4194]], "relaxed_in": "r²SCAN", "starting_structure": "a calculated one from the Open Quantum Materials Database"}, "ground_state": {"method": "r²SCAN", "program": "our DFT code", "energy_above_hull_meV_per_atom": 13, "band_gap_eV": 2.78, "magnetic_order_without_the_4f_moments_of_Tm": "antiferromagnetic"}, "run_times": {"this_property": ["Our DFT code, HSE06 single point with band energies (16 atoms, 36 k-points, bands at 5 k-points, spin-polarised): 6.7 min on 16 vCPUs (Intel Xeon)."]}}